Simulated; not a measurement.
{"formula": "Ca5MnS6", "space_group": "C2/m", "property": "relaxed structure and formation energy", "method": {"name": "r²SCAN", "program": "dft", "known_error": "On compounds other than oxides and halides in our tests, it missed measured formation enthalpies by 0.06 eV per atom and volumes by 1.6% on average. Its competing phases and elements may have used any of our builds. Put on one zero, their energies agreed within 0.13 meV per atom in nine of ten, but about one magnetic run in fifty ended in another state."}, "notes": ["A learned potential took the relaxation's first steps, and DFT finished it. No distortion of lower symmetry was looked for, except any that an order of spins or orbitals brings, so the crystal may be unstable against one.", "The hull is built from a list of measured and predicted phases of these elements, in the same method. Most of those were relaxed by a learned potential and then loosely by DFT, which in a few left the potential's cell as it was.", "In our tests the cohesive energies of 22 transition metals missed by 0.4 eV per atom on average, and a compound carries its elements' errors in proportion.", "A label such as Ca1 counts that element's sites, in the structure's order.", "The formation energy is relative to fcc Ca, antiferromagnetic δ-Mn (lower in r²SCAN than its usual form) and orthorhombic S₈.", "Our list of phases has no other structure of this formula, so none was compared.", "Its gap is called direct or indirect in the zone of the magnetic cell, which is twice as large as the crystal's primitive cell and folds its bands.", "r²SCAN can choose the wrong magnetic order, or give one to a crystal that really has none."], "caution": "Some of these results are doubtful; see the notes after them.", "values": {"formation_energy_eV_per_atom": -2.2, "energy_above_hull_meV_per_atom": 38, "cohesive_energy_eV_per_atom": 4.81, "band_gap_eV": 2.43, "gap_is_direct": false, "least_direct_gap_eV": 2.52, "density_g_per_cm3": 2.8, "volume_Å3_per_atom": 22.14, "magnetic_order": "antiferromagnetic", "kind_of_order_is_decided_in_this_method": true, "net_moment_μB_per_formula_unit": 0.0, "dimensions_of_bonding": 3, "is_polar": false, "nearest_neighbours_Å": {"Mn–S": 2.71, "Ca–S": 2.8}, "neighbours": {"Ca1": "6 S (4 at 2.80 and 2 at 2.91 Å) [CaS₆ octahedron, angles 87 to 93°]", "Ca2": "6 S (2 at 2.80, 2 at 2.81 and 2 at 2.89 Å) [CaS₆ octahedron]", "Ca3": "6 S (2 at 2.81 and 4 at 2.82 Å) [CaS₆ octahedron]", "Mn": "6 S (2 at 2.71 and 4 at 2.72 Å) [MnS₆ octahedron]", "S1": "1 Mn at 2.71 Å and 5 Ca (4 at 2.81 and 1 at 2.91 Å)", "S2": "1 Mn at 2.72 Å and 5 Ca (2 at 2.80, 2 at 2.82 and 1 at 2.89 Å)"}, "shortest_distances_of_other_pairs_Å": {"Ca–Ca": 3.97, "Ca–Mn": 3.97}, "lowest_mixture_of_other_formulas": [{"formula": "CaS", "space_group": "Fm-3m", "share_of_atoms": 0.833, "formation_energy_eV_per_atom": -2.461, "structure_is_from": "the Materials Project"}, {"formula": "MnS", "space_group": "F-43m", "share_of_atoms": 0.167, "formation_energy_eV_per_atom": -1.12, "structure_is_from": "the Materials Project"}], "energy_above_that_mixture_meV_per_atom": 38}, "structure": {"cell": {"a": 6.878, "b": 11.918, "c": 6.876, "beta": 109.46}, "sites": [["Ca", "2a", 0, 0, 0], ["Ca", "4g", 0, 0.333, 0], ["Ca", "4h", 0, 0.1665, 0.5], ["Mn", "2d", 0, 0.5, 0.5], ["S", "4i", 0.2593, 0, 0.7417], ["S", "8j", 0.2425, 0.3387, 0.7438]], "relaxed_in": "r²SCAN", "before_relaxation": {"source": "a calculated one from the Alexandria database", "space_group": "C2/m", "cell": {"a": 6.894, "b": 11.957, "c": 6.892, "beta": 109.42}, "sites": [["Ca", "2a", 0, 0, 0], ["Ca", "4g", 0, 0.3331, 0], ["Ca", "4h", 0, 0.1666, 0.5], ["Mn", "2d", 0, 0.5, 0.5], ["S", "4i", 0.2606, 0, 0.7404], ["S", "8j", 0.2422, 0.3391, 0.7436]]}}, "notes_on_the_results": {"notes": ["Through their 6 S, Ca1 and Ca2 each share edges with 10 Ca and 2 Mn, and corners with 4 Ca (Ca–S–Ca 176 to 177°) and 2 Mn. Through its 6 S, Ca3 shares edges with 9 Ca and 3 Mn, and corners with 6 Ca (Ca–S–Ca 176 to 177°). Through its 6 S, Mn shares edges with 12 Ca, and corners with 6 Ca.", "The MnS in the mixture lies 45 meV per atom below its usual form, which is in space group Fm-3m (COD 9008675).", "Without a U, the gap in r²SCAN of a compound with moments on an open d shell can be several times too narrow."]}, "run_times": {"relaxation_and_ground_state": ["The learned potential PET-OMat, first guess at the structure, which DFT may not use (12 atoms): 12 s on 4 vCPUs (Intel Xeon).", "r²SCAN single point, 9 runs (spin-polarised): from 11 s (12 atoms, 24 k-points, light settings) to 23 s (24 atoms, 12 k-points, light settings) on 4 vCPUs (AMD EPYC), summing to 2.5 min.", "r²SCAN single point, 5 runs (spin-polarised): from 9 s to 33 s (both of those: 24 atoms, 18 k-points, light settings) on 16 vCPUs (AMD EPYC), summing to 93 s.", "r²SCAN relaxation (12 atoms, 36 k-points, spin-polarised, 4 steps): 24 s on 16 vCPUs (AMD EPYC).", "r²SCAN single point with band energies, 2 runs (24 atoms, 80 k-points, spin-polarised): 36 s (bands at 28 k-points) and 48 s (bands at 55 k-points) on 16 vCPUs (AMD EPYC).", "Together these used 64 vCPU-minutes."]}}